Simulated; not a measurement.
{"step": "Si• + H₂O → Si–OH + H", "site": "a dangling bond on Si, backed by three Si (a centre of the Pb family)", "place": "0.7 Å into the Si₀.₇₅Ge₀.₂₅ from interface 2, strained Si₀.₇₅Ge₀.₂₅(110) under SiO₂", "stack": "SiO₂ on strained Si₀.₇₅Ge₀.₂₅(110)", "series": ["a molecule that passivates one dangling bond and frees an H atom (at H124, a dangling bond on Si, backed by three Si (a centre of the Pb family)) in a stack of SiO₂ on strained Si₀.₇₅Ge₀.₂₅(110), by the molecule", "the step X• + H₂O → X–OH + H (X is the site's own atom), at the dangling bonds in a stack of SiO₂ on strained Si₀.₇₅Ge₀.₂₅(110)", "X• + H₂O → X–OH + H (X is the site's own atom), at the dangling bond that H124 leaves in a stack of SiO₂ on Si(110), and in stacks of the same bonding, by the channel's share of Ge"], "model": "The clean cell has 231 atoms and is 10.9 × 11.5 Å in the plane. It repeats 19 Å of Si₀.₇₅Ge₀.₂₅ and 12 Å of amorphous SiO₂, with no vacuum. In the plane the Si₀.₇₅Ge₀.₂₅ has r²SCAN's lattice constant of Si (a = 5.444 Å). The alloy has its share of Ge in each plane, at random, but its atoms that bond to the film's anions are all Si, and so are those that bear H. Its band edges are those of a 16-atom cell, which in r²SCAN lay within 0.06 eV (about 10% of the gap) of the mean of six random 64-atom ones. The film is one small, fully bonded network of about 2.3 g/cm³, which stands in for the glass. The channel's atoms with one, two and three bonds to O number 10, 1 and 0 at interface 1, and 10, 0 and 0 at interface 2. The cell has the bonds of a model of SiO₂ on Si(110). That is one of 48 networks that were annealed by switching bonds under a model of springs, with six H atoms on chosen sorts of site. The learned potential PET-MAD relaxed the lowest, and r²SCAN chose among eight for a low energy, a clean gap, a small field in the channel and a usual density. The cell was aged until 47 anneals and pushes with PET-MAD proposed nothing that r²SCAN put 0.01 eV lower. r²SCAN then relaxed its atoms and its period. A real interface has many local structures, and this is only one.", "method": "Plane-wave PAW DFT in our DFT code, with waves that fade out about a cutoff of 510 eV and end at 561, the one k-point (¼, ¼, ¼) and 0.01 eV of Gaussian smearing. A model of springs sketched routes for this step, with its possible partners and the sides from which they meet. PET-MAD and another learned potential followed those, and proposed 8 routes. The meta-GGA r²SCAN took a single point at each one's top, and relaxed the ends of each, with all atoms free in a fixed lattice. It ran a climbing-image nudged elastic band of five inner images on 5 of them, and the one with about the lowest top is given, with a preference for the named bonds and for low ends. The screened hybrid HSE06 then relaxed that route's ends and band again. The values in the double range-separated hybrid HISS and the long-range corrected hybrid LC-ωPBE are single points on HSE06's structures. The values in r²SCAN+rVV10 and the GGA RPBE are single points on r²SCAN's structures. The periodic images of each stage's fitted dipole are removed by this study's own model of layered dielectrics. Every functional's start, top and end were solved with a search for lower electronic states. This is one step at one site of one model, and another mechanism can be lower. The energies have no vibrations, tunnelling or temperature.", "known_errors": "Against 10 measured activation energies of H₂'s reaction with dangling bonds and of the H's loss, with zero-point terms, HSE06 was 0.35 eV off on average (16% of their size). That missed our marks, but beat predicting no change between like cases. The others' mean misses were: HISS 0.36 eV (17%), r²SCAN 0.39 eV (18%). At the Si and Ge of a channel, its barriers counted from H₂ in the gas were on average 0.33 eV too low (21%), and its energies to free an H atom 0.48 eV too high (18%). Some of the measured barriers count from H₂ dissolved in the oxide, which could move that first error by 0.1 eV (6%) either way. Those are all in Si, SiGe, SiC or SiO₂, and no other material's, passivant's or step's energy was checked. In 162 cases drawn at random, a wider search from another seed found a top over 0.1 eV lower in r²SCAN for 11, by up to 1.05 eV (65% of its barrier). In 124 cases, VASP's r²SCAN barrier on the same structures differed by 0.01 eV on average (0.9%). A site alone was relaxed once from the clean stack's structure, with no search for lower forms. ", "notes": ["In HSE06 and r²SCAN the step between the relaxed ends differs from its name, as Si8–O232 is bonded at both ends.", "In HSE06 and r²SCAN the H that is given off ends bonded to Si19, and not as a free atom.", "In r²SCAN another route's end, with the products placed otherwise, lies 0.10 eV under this one's, so the barrier from there is that much higher.", "In HSE06, HISS, LC-ωPBE, r²SCAN, r²SCAN+rVV10 and RPBE the start has an electron in the stack's own bands, or on atoms further from the site. Its energy then may depend on this thin cell, so no barrier or reaction energy uses it."], "conventions": "The reaction energy is the end's less the start's. Each is this route's own local minimum, with the reactants or the products side by side, and their lowest form can lie well under it. Atoms keep their numbers in the clean stack, but for added ones and the site's own H, which follow those, and z runs across the layers. Each near atom is given in one periodic image, so a bond may cross the cell's edge. An IAO charge is an atom's charge in our DFT code's intrinsic atomic orbitals.", "bonds_in_HSE06": {"broken": ["O232–H234"], "formed": ["Si19–H234"]}, "reverse_barrier_eV": {"HSE06": 0.6, "HISS": 0.67, "LC-ωPBE": 0.61, "r²SCAN": 0.63, "r²SCAN+rVV10": 0.61, "RPBE": 0.54}, "eV over the neutral dangling bond alone and H₂O in the gas": {"top": {"HSE06": 1.3, "HISS": 1.37, "LC-ωPBE": 1.41, "r²SCAN": 1.03, "r²SCAN+rVV10": 0.82, "RPBE": 1.67}, "end": {"HSE06": 0.7, "HISS": 0.69, "LC-ωPBE": 0.8, "r²SCAN": 0.41, "r²SCAN+rVV10": 0.21, "RPBE": 1.13}}, "paths": {"HSE06": {"distance_along_it_angstrom": [0.0, 0.88, 1.07, 1.78, 2.68, 3.37, 4.19], "uncorrected_energy_eV": [0.0, 0.16, 0.15, 0.0, 0.39, 1.41, 0.81], "lengths_angstrom": {"Si8–O232": [1.77, 1.82, 1.81, 1.77, 1.82, 1.7, 1.63], "Si19–H234": [3.36, 3.29, 3.3, 3.36, 2.82, 2.05, 1.58], "O232–H234": [1.01, 0.98, 0.98, 1.01, 0.97, 1.38, 2.32]}}, "r²SCAN": {"distance_along_it_angstrom": [0.0, 0.87, 1.28, 2.12, 2.8, 3.62, 4.45], "uncorrected_energy_eV": [0.0, 0.14, 0.1, 0.08, 0.28, 1.3, 0.67], "lengths_angstrom": {"Si8–O232": [1.78, 1.83, 1.82, 1.8, 1.82, 1.71, 1.64], "Si19–H234": [3.36, 3.28, 3.32, 3.31, 2.93, 2.04, 1.57], "O232–H234": [1.02, 0.98, 1.0, 0.99, 0.98, 1.37, 2.33]}}}, "hydrogen's_vibrations_in_r²SCAN": {"moving_atoms_with_all_others_held": ["H234"], "harmonic_modes_per_cm": {"start": [924, 1327, 2622], "top": ["1160i", 656, 816], "end": [449, 542, 1636]}, "zero_point_energy_to_add_eV": {"barrier": {"H": -0.211, "D": -0.149}, "reverse_barrier": {"H": -0.072, "D": -0.051}, "reaction_energy": {"H": -0.139, "D": -0.098}}}, "rates": {"about": "Estimates as (kT/h) exp(−barrier/kT), with any zero-point term above, and with no entropy or tunnelling. They are for atoms that already lie as at that end, so the supply of a reactant isn't in them. A barrier under 0.15 eV has none, nor has a path with no top between its ends, or an end that is held or that lies over a dip. The isotope ratio is from the harmonic partition functions of the modes above. An error of 0.1 eV is a factor of 18 at 125 °C, and of 6 at 400 °C.", "reverse at 125 °C": {"log10_per_second": {"HSE06": 6.2, "HISS": 5.3, "LC-ωPBE": 6.1, "r²SCAN": 5.9, "r²SCAN+rVV10": 6.1, "RPBE": 7.0}, "spread_in_decades": 1.7, "rate_over_that_with_D_for_every_moving_H": 2.1}, "reverse at 400 °C": {"log10_per_second": {"HSE06": 9.2, "HISS": 8.7, "LC-ωPBE": 9.1, "r²SCAN": 9.0, "r²SCAN+rVV10": 9.1, "RPBE": 9.6}, "spread_in_decades": 0.9, "rate_over_that_with_D_for_every_moving_H": 1.7}}, "electrons_in_HSE06": {"gap of Si₀.₇₅Ge₀.₂₅, eV": 0.9, "start": {"iao_charges": {"O232": -0.66, "H233": 0.41, "H234": 0.4, "Si8": 0.34}, "hirshfeld_spins": {"Si39": 0.02, "Si8": 0.02, "Si45": 0.02, "Si23": 0.02}}, "top": {"iao_charges": {"O232": -0.73, "H233": 0.4, "H234": 0.14, "Si8": 0.39}, "hirshfeld_spins": {"H234": 0.21, "O232": 0.12, "Si19": 0.1, "Si8": 0.09}, "localised orbitals over the valence edge of Si₀.₇₅Ge₀.₂₅": [{"eV": 0.33, "spin": "up", "filling": 1.0, "largest_shares": {"H234": 0.24, "Ge35": 0.09, "O232": 0.08, "Si8": 0.07}}]}, "end": {"iao_charges": {"O232": -0.82, "H233": 0.39, "H234": -0.03, "Si8": 0.52}, "hirshfeld_spins": {"Ge35": 0.18, "H234": 0.16, "Si19": 0.11, "Si8": 0.1}, "localised orbitals over the valence edge of Si₀.₇₅Ge₀.₂₅": [{"eV": -0.16, "spin": "up", "filling": 1.0, "largest_shares": {"Ge35": 0.16, "H234": 0.12, "Si19": 0.09, "Si8": 0.06}}, {"eV": 0.74, "spin": "down", "filling": 0.0, "largest_shares": {"H234": 0.15, "Ge35": 0.15, "Si19": 0.08, "Si8": 0.07}}]}}, "ends_in_HSE06": {"start": [{"atom": "O232", "bonds_angstrom": {"H233": 0.994, "H234": 1.013, "Si8": 1.773}, "bond_angles_degrees": [111.8, 119.4, 124.6]}, {"atom": "H233", "bonds_angstrom": {"O232": 0.994}}, {"atom": "H234", "bonds_angstrom": {"O232": 1.013}}, {"atom": "Si8", "bonds_angstrom": {"O232": 1.773, "Si4": 2.339, "Si19": 2.345, "Si9": 2.348}, "bond_angles_degrees": [100.8, 106.9, 107.3, 109.8, 111.4, 119.4]}], "end": [{"atom": "O232", "bonds_angstrom": {"H233": 0.964, "Si8": 1.633}, "bond_angles_degrees": [121.9]}, {"atom": "H233", "bonds_angstrom": {"O232": 0.964}}, {"atom": "H234", "bonds_angstrom": {"Si19": 1.578}}, {"atom": "Si8", "bonds_angstrom": {"O232": 1.633, "Si4": 2.32, "Si9": 2.35, "Si19": 2.394}, "bond_angles_degrees": [96.3, 108.3, 108.7, 110.7, 113.6, 118.7]}]}, "near_atoms_in_HSE06_angstrom": {"start": {"H234": [-0.08, 0.56, -1.16], "O232": [-0.94, 0.03, -1.22], "H233": [-0.91, -0.64, -1.95], "Si19": [-0.61, -0.05, 2.1], "Si8": [-1.99, -0.07, 0.21], "O200": [1.05, -1.86, -1.03], "O219": [0.96, 1.66, -1.09], "Si6": [2.02, 1.83, 0.25], "Si12": [2.12, -1.94, 0.24], "Si15": [0.73, 1.86, 2.17], "Ge20": [0.79, -1.97, 2.18], "Si11": [3.45, -0.02, 0.18], "Si135": [0.32, 2.9, -1.97], "Si144": [0.31, -2.87, -2.04], "O169": [-0.59, -1.86, -3.0], "Si4": [-3.14, 1.96, 0.04], "Si9": [-3.18, -2.09, 0.03], "O196": [-0.68, 2.32, -3.08], "O173": [-0.5, 3.84, -0.97], "O174": [-0.73, -3.83, -1.27], "O192": [-3.36, -0.19, -2.75], "O216": [-3.79, 2.08, -1.48], "O208": [0.87, -0.55, -4.67], "O184": [-4.01, -2.29, -1.38], "Si147": [-0.39, -1.52, -4.61], "Si152": [-3.92, 1.33, -2.91], "Si146": [-4.14, -1.61, -2.84], "O215": [-1.57, -0.74, -5.38]}, "top, those over 0.1 Å from the start": {"H234": [0.0, 0.0, 0.0], "O232": [-0.89, 0.12, -1.05], "H233": [-0.81, -0.5, -1.8], "Si19": [-0.58, -0.04, 1.96], "Si8": [-2.08, -0.06, 0.16], "O219": [1.2, 1.79, -1.19]}, "end, those over 0.1 Å from the start": {"H234": [0.19, -0.09, 0.53], "O232": [-1.15, 0.27, -1.33], "H233": [-0.92, -0.43, -1.95], "Si19": [-0.52, -0.04, 1.94], "Si8": [-1.98, -0.03, 0.04], "O219": [1.16, 1.75, -1.15], "O196": [-0.62, 2.33, -3.16]}}, "other_routes_in_r²SCAN": ["Its top lies 0.00 eV over the given one's, and in it Si8–O232 doesn't change as named.", "Its top lies 0.13 eV over the given one's, and in it Si8–O232 doesn't change as named.", "Its top lies 0.15 eV over the given one's, and in it Si8–O232 doesn't change as named.", "It came to the given one's energies again."], "run_times": ["r²SCAN relaxation in our DFT code (231 atoms): 51 s on 16 vCPUs (AMD EPYC).", "r²SCAN single point with a search for lower states in our DFT code, 5 runs (230 to 233 atoms): 155 to 521 s each on 16 vCPUs (AMD EPYC, Intel Xeon).", "sketches of the reaction's routes from a model of springs: 4 s on 2 vCPUs (AMD EPYC).", "searches for saddles and their ends with a learned potential, and not DFT (233 atoms): 78 s on one shared H100.", "r²SCAN single point in our DFT code, 8 runs (233 atoms): 91 to 388 s each on 16 vCPUs (Intel Xeon).", "r²SCAN relaxation of a reaction's end in our DFT code, 17 runs (230 to 233 atoms): 133 to 1,868 s each on 16 vCPUs (AMD EPYC, AMD EPYC 9755, Intel Xeon, Intel Xeon Platinum 8259CL).", "search of the reaction's routes with the learned potential PET-MAD (233 atoms): 801 s on 16 vCPUs (AMD EPYC).", "r²SCAN elastic band in our DFT code, 5 runs (233 atoms): 1,035 to 3,129 s each on 32 vCPUs (AMD EPYC, AMD EPYC 9755, Intel Xeon).", "HSE06 relaxation in our DFT code (231 atoms): 279 s on 16 vCPUs (AMD EPYC).", "HSE06 single point with a search for lower states in our DFT code, 2 runs (230 to 231 atoms): 30 to 31 s each on one H200.", "HSE06 relaxation of a reaction's end in our DFT code, 2 runs (233 atoms): 573 to 974 s each on 16 vCPUs (AMD EPYC, Intel Xeon).", "HSE06 elastic band in our DFT code (233 atoms): 5,324 s on 32 vCPUs (AMD EPYC).", "HSE06 single point with a search for lower states in our DFT code, 3 runs (233 atoms): 609 to 722 s each on 32 vCPUs (AMD EPYC).", "HSE06 relaxation of a reaction's end in our DFT code (230 atoms): 19 s on one H200.", "HISS single point with a search for lower states in our DFT code, 3 runs (233 atoms): 645 to 1,483 s each on 32 vCPUs (AMD EPYC, Intel Xeon).", "HISS single point with a search for lower states in our DFT code, 2 runs (230 to 231 atoms): 48 to 55 s each on one H200.", "RPBE single point with a search for lower states in our DFT code, 5 runs (230 to 233 atoms): 116 to 433 s each on 16 vCPUs (AMD EPYC, Intel Xeon).", "r²SCAN+rVV10 single point with a search for lower states in our DFT code, 5 runs (230 to 233 atoms): 125 to 336 s each on 16 vCPUs (AMD EPYC, AMD EPYC 9755, Intel Xeon).", "LC-ωPBE single point with a search for lower states in our DFT code, 3 runs (233 atoms): 1,896 to 4,100 s each on 32 vCPUs (AMD EPYC, Intel Xeon).", "LC-ωPBE single point with a search for lower states in our DFT code, 2 runs (230 to 231 atoms): 74 to 97 s each on one H200.", "r²SCAN displacements of hydrogen in our DFT code, 3 runs (233 atoms): 371 to 477 s each on 16 vCPUs (AMD EPYC, Intel Xeon)."]}